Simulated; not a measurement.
{"material": "amorphous Si₇₃C₂₇ at 2.199 g/cm³", "nominal_atomic_percent": {"C": 27.0, "Si": 73.0}, "how_its_cells_were_made": "Learned potentials (NEPs) cooled 6 melts of about 100 atoms (starting temperature 2800 to 3400 K) at 6.2 to 110 K/ps, at the stated density. Of several coolings of each, the amorphous one of lowest energy was annealed by the learned potential PET-MAD. The amorphous ones were 6 from the NEP fitted to PBEsol. VASP, in r²SCAN+rVV10 without spin, then relaxed each glass's atoms at 0 K. Springs hindered gas molecules from forming while it was hot. The density is an input. So fast a quench leaves far more dangling bonds than a real film has, and the composition may really crystallise or unmix.", "cell": "Number 5 of 6. One cell's values scatter about the glass's.", "atoms_in_the_cell": {"C": 27, "Si": 73}, "structure": {"method": "A learned potential's quench, last relaxed in r²SCAN+rVV10 by our DFT code.", "cubic_cell_side_angstrom": 12.149, "positions_angstrom": {"C": [[1.66, 1.69, 4.56], [4.12, 10.08, 2.24], [7.92, 7.53, 5.37], [3.92, 11.63, 4.74], [8.41, 11.53, 1.49], [5.5, 5.98, 1.04], [3.15, 1.04, 7.05], [6.7, 10.45, 4.11], [12.09, 1.53, 7.05], [0.71, 2.83, 9.89], [2.72, 7.53, 1.66], [1.54, 12.08, 9.14], [3.02, 5.74, 11.39], [5.62, 0.59, 2.18], [10.61, 0.46, 9.41], [7.07, 8.8, 1.57], [3.6, 10.28, 7.51], [5.42, 8.97, 6.2], [4.84, 8.5, 11.69], [5.37, 7.57, 3.58], [2.03, 3.79, 7.07], [2.78, 8.61, 4.74], [8.06, 6.09, 2.67], [1.08, 10.9, 3.35], [10.5, 7.86, 3.7], [10.48, 5.33, 4.38], [1.23, 11.1, 6.05]], "Si": [[11.71, 11.96, 6.2], [5.09, 11.32, 3.29], [7.13, 11.35, 5.8], [0.44, 10.43, 9.68], [5.53, 10.42, 7.42], [3.01, 11.86, 10.51], [7.92, 10.12, 2.68], [2.28, 3.52, 8.85], [2.63, 0.85, 0.47], [6.39, 8.1, 10.61], [2.03, 4.49, 3.58], [9.04, 10.71, 11.99], [8.48, 2.31, 3.68], [9.79, 3.0, 11.07], [0.42, 2.84, 3.78], [1.66, 2.13, 6.44], [4.44, 1.13, 5.62], [2.26, 10.75, 1.74], [8.94, 1.38, 9.56], [7.02, 1.52, 5.62], [11.01, 11.72, 11.08], [11.63, 4.28, 10.14], [8.3, 2.43, 7.48], [7.44, 11.92, 10.69], [9.66, 0.64, 2.25], [3.46, 8.83, 8.64], [6.62, 11.94, 0.85], [3.85, 9.87, 5.67], [4.84, 7.45, 7.17], [11.39, 8.11, 5.4], [1.64, 8.81, 0.44], [2.01, 11.99, 4.56], [3.13, 6.86, 5.59], [6.54, 7.13, 2.22], [3.71, 8.42, 3.04], [10.53, 4.89, 7.96], [3.3, 9.36, 10.92], [11.25, 6.42, 2.79], [6.58, 5.41, 11.8], [9.07, 6.64, 4.13], [1.56, 5.11, 5.93], [3.98, 6.91, 0.37], [9.33, 6.37, 1.22], [11.5, 5.86, 5.95], [8.55, 10.33, 7.59], [8.26, 8.41, 0.15], [1.43, 6.16, 1.96], [6.81, 6.22, 6.25], [6.43, 8.64, 4.73], [9.22, 8.83, 5.99], [1.05, 2.55, 11.84], [3.29, 1.38, 8.87], [0.13, 1.27, 8.93], [1.12, 9.58, 4.85], [10.62, 2.78, 6.8], [5.3, 4.41, 2.26], [7.93, 4.83, 7.92], [5.03, 5.89, 4.41], [8.54, 4.36, 0.28], [1.35, 5.01, 11.98], [3.28, 2.49, 3.93], [2.32, 11.55, 7.47], [4.37, 1.88, 1.91], [11.32, 11.49, 3.7], [7.64, 4.19, 2.45], [10.4, 3.44, 4.52], [10.66, 11.13, 8.18], [5.49, 9.7, 0.9], [3.72, 5.12, 9.9], [6.11, 5.8, 9.55], [6.87, 10.09, 9.27], [9.87, 9.6, 3.79], [11.02, 1.55, 0.37]]}}, "density": {"method": "It's an input.", "g_per_cm3": 2.2}, "pressure": {"method": "The static pressure at that density, in r²SCAN+rVV10 by our DFT code.", "known_error": "It was within 1.5 GPa of VASP's in 19 films. It depends on the quench, and isn't a prediction of a deposited film's stress.", "gpa": -5.7}, "thermal_conductivity": {"method": "Calculated by the harmonic theory of Allen and Feldman, in r²SCAN+rVV10 without spin, by our plane-wave PAW DFT code. That relaxed the cell's atoms again at its volume, to 0.003 eV/Å, and found its force constants by perturbation theory, at 500 eV and the k-point (¼, ¼, ¼). They were interpolated to 4×4×4 wavevectors. The long-ranged forces of the Born charges are left out in this cell, where the filled and empty levels at that k-point, which may be a defect's, lie within 0.5 eV, and the levels there are smeared by 0.05 eV. A mode's diffusivity sums its couplings to the others by the heat flux, and we gave that sum's delta function a Gaussian's standard deviation of 1.2 meV, which is four spacings of the lower half of the modes. The modes have Bose–Einstein statistics, and the structure is frozen at every temperature. Anharmonicity, the long free paths of sound waves, any electrons' heat and a film's interfaces are left out.", "known_error": "It failed its check, and can read far too low. For 17 films of silicon nitride, silicon and carbon at room temperature, it gave a median 0.7 of the measured value, and 0.4 to 1.0 for eight in ten. It told them apart no better than one constant does. Hydrogenated silicon came out at a third of the measured value, and a bulk diamond-like carbon at under a tenth. Three carbon films read 0.8 to 1.5 at room temperature, and 0.4 to 0.9 at 100 K.", "cautions": ["Some of these results are doubtful; see the notes after them."], "at_300_k_w_per_m_k": 0.66, "along_x_y_and_z_at_300_k_w_per_m_k": [0.701, 0.649, 0.63], "by_temperature_w_per_m_k": {"100 K": 0.351, "150 K": 0.492, "200 K": 0.576, "250 K": 0.627, "300 K": 0.66, "400 K": 0.697, "500 K": 0.716, "600 K": 0.726}, "notes_on_the_results": {"cautions": ["In this cell, halving or doubling the Gaussian changes the value at 100 K by 15%."]}}, "notes_on_the_results": {"remarks": ["The cells that count have small voids, as 4% of their volume lies over 2.5 Å from any atom."]}, "run_times": ["r²SCAN+rVV10 relaxation, perturbation theory and Allen–Feldman sums in our DFT code (100 atoms): 644 s on 16 vCPUs (AMD EPYC)."]}